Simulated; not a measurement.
{"formula": "Sr4RhAg", "space_group": "C2/c", "property": "relaxed structure and formation energy", "method": {"name": "r²SCAN", "program": "dft", "known_error": "On alloys and other crystals with few anions or none in our tests, it missed measured formation enthalpies by 0.05 eV per atom and volumes by 1.5% on average. Its competing phases and elements may have used any of our builds. Put on one zero, their energies agreed within 0.13 meV per atom in nine of ten, but about one magnetic run in fifty ended in another state."}, "notes": ["A learned potential took the relaxation's first steps, and DFT finished it. No distortion of lower symmetry was looked for, except any that an order of spins or orbitals brings, so the crystal may be unstable against one.", "The hull is built from a list of measured and predicted phases of these elements, in the same method. Most of those were relaxed by a learned potential and then loosely by DFT, which in a few left the potential's cell as it was.", "In our tests the cohesive energies of 22 transition metals missed by 0.4 eV per atom on average, and a compound carries its elements' errors in proportion.", "The states at the Fermi level are averaged over about 0.1 eV.", "A label such as Sr1 counts that element's sites, in the structure's order.", "The formation energy is relative to fcc Sr (ferromagnetic in r²SCAN, unlike the real metal; the moments lower that metal by about 8 meV per Sr atom), fcc Rh and fcc Ag.", "Our list of phases has no other structure of this formula, so none was compared."], "values": {"formation_energy_eV_per_atom": -0.204, "energy_above_hull_meV_per_atom": 16, "cohesive_energy_eV_per_atom": 2.79, "band_gap_eV": 0.0, "states_at_fermi_level_per_eV_per_atom": 0.58, "unenhanced_sommerfeld_coefficient_mJ_per_K2_per_mol_of_atoms": 1.37, "density_g_per_cm3": 4.38, "volume_Å3_per_atom": 35.43, "magnetic_order": "none", "dimensions_of_bonding": 3, "is_polar": false, "nearest_neighbours_Å": {"Sr–Rh": 3.07, "Sr–Ag": 3.28}, "neighbours": {"Sr1": "2 Rh at 3.20 and 3.21 Å, 2 Ag at 3.37 and 3.45 Å and 8 Sr at 3.66 to 4.20 Å", "Sr2": "2 Rh at 3.07 and 3.12 Å, 2 Ag at 3.28 and 3.51 Å and 9 Sr at 3.66 to 4.24 Å", "Rh": "8 Sr at 3.07 to 3.21 Å and 2 Rh at 3.50 Å", "Ag": "8 Sr at 3.28 to 3.51 Å"}, "lowest_mixture_of_other_formulas": [{"formula": "Sr5Rh2Ag", "space_group": "I4/mcm", "share_of_atoms": 0.5, "formation_energy_eV_per_atom": -0.232, "structure_is_by_analogy": true}, {"formula": "Sr6Rh", "space_group": "Pnma", "share_of_atoms": 0.292, "formation_energy_eV_per_atom": -0.149, "structure_is_from": "Alexandria"}, {"formula": "SrAg", "space_group": "Pnma", "share_of_atoms": 0.208, "formation_energy_eV_per_atom": -0.289, "structure_is_from": "the Materials Project"}], "energy_above_that_mixture_meV_per_atom": 16}, "structure": {"cell": {"a": 9.98, "b": 14.594, "c": 7.001, "beta": 123.51}, "sites": [["Sr", "8f", 0.1184, 0.171, 0.092], ["Sr", "8f", 0.2123, 0.4398, 0.2786], ["Rh", "4e", 0, 0.0007, 0.25], ["Ag", "4e", 0, 0.6366, 0.25]], "relaxed_in": "r²SCAN", "before_relaxation": {"source": "a calculated one from the Alexandria database", "space_group": "C2/c", "cell": {"a": 9.982, "b": 14.659, "c": 6.984, "beta": 122.9}, "sites": [["Sr", "8f", 0.1182, 0.1712, 0.0912], ["Sr", "8f", 0.2119, 0.439, 0.2816], ["Rh", "4e", 0, 0.0004, 0.25], ["Ag", "4e", 0, 0.6366, 0.25]]}}, "notes_on_the_results": {"notes": ["The relaxed crystal is itself among the listed phases, one from Alexandria.", "No lower state came from starting with parallel spins."]}, "run_times": {"relaxation_and_ground_state": ["The learned potential PET-MAD, first guess at the structure, which DFT may not use (12 atoms): 14 s on 4 vCPUs (AMD EPYC).", "r²SCAN single point, 2 runs (12 atoms): 14 s (80 k-points, light settings) and 34 s (24 k-points, spin-polarised) on 4 vCPUs (AMD EPYC).", "r²SCAN single point, 2 runs (12 atoms, 80 k-points, spin-polarised, light settings): 11 to 14 s each on 16 vCPUs (AMD EPYC).", "r²SCAN relaxation, 2 runs (12 atoms): 16 s (224 k-points, 2 steps) and 20 s (90 k-points, 5 steps) on 16 vCPUs (AMD EPYC).", "r²SCAN single point with band energies (12 atoms, 120 k-points, bands at 145 k-points): 26 s on 16 vCPUs (AMD EPYC).", "Together these used 27 vCPU-minutes."]}}